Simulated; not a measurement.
{"formula": "C14H14BrF3O2", "space_group": "P-1", "property": "electric field gradients and quadrupole couplings", "method": {"name": "r²SCAN+rVV10", "program": "dft", "known_error": "In our tests on 74 crystals, 83 quadrupole couplings of various elements lay typically 10% from the measured ones, and within 25% four times in five, though small ones can be far off."}, "notes": ["The gradients are for atoms at rest. Vzz is the tensor's principal value of largest size. A coupling is the size of eQVzz/h, for the isotope's tabulated quadrupole moment Q (Stone, IAEA, INDC(NDS)-0833, 2021). A site's number counts its element's sites in the structure's order.", "Our tests had no ²H. Where water or a CH₃, NH₃ or NH₄ group turns, a measured coupling is an average, and can be far smaller.", "The remaining notes are on the crystal's structure and ground state.", "In a crystal of molecules, the gap in r²SCAN+rVV10 was typically 35 to 45% narrower than by G₀W₀ in our tests."], "caution": "Some of these results are doubtful; see the notes after them.", "values": {"sites": {"C1": {"Vzz_1e21_V_per_m2": -0.67, "asymmetry": 0.58}, "C2": {"Vzz_1e21_V_per_m2": 2.63, "asymmetry": 0.4}, "C3": {"Vzz_1e21_V_per_m2": 2.89, "asymmetry": 0.03}, "C4": {"Vzz_1e21_V_per_m2": 2.53, "asymmetry": 0.24}, "C5": {"Vzz_1e21_V_per_m2": -0.97, "asymmetry": 0.97}, "C6": {"Vzz_1e21_V_per_m2": 0.66, "asymmetry": 0.69}, "C7": {"Vzz_1e21_V_per_m2": 4.61, "asymmetry": 0.09}, "C8": {"Vzz_1e21_V_per_m2": 2.72, "asymmetry": 0.16}, "C9": {"Vzz_1e21_V_per_m2": -1.05, "asymmetry": 0.24}, "C10": {"Vzz_1e21_V_per_m2": -3.53, "asymmetry": 0.73}, "C11": {"Vzz_1e21_V_per_m2": -3.59, "asymmetry": 0.39}, "C12": {"Vzz_1e21_V_per_m2": 2.68, "asymmetry": 0.44}, "C13": {"Vzz_1e21_V_per_m2": 2.78, "asymmetry": 0.25}, "C14": {"Vzz_1e21_V_per_m2": -4.52, "asymmetry": 0.03}, "H1": {"Vzz_1e21_V_per_m2": 2.79, "asymmetry": 0.03, "isotope": "2H", "quadrupole_coupling_size_MHz": 0.193, "highest_NQR_line_MHz": 0.146}, "H2": {"Vzz_1e21_V_per_m2": 2.74, "asymmetry": 0.04, "isotope": "2H", "quadrupole_coupling_size_MHz": 0.189, "highest_NQR_line_MHz": 0.144}, "H3": {"Vzz_1e21_V_per_m2": 2.77, "asymmetry": 0.03, "isotope": "2H", "quadrupole_coupling_size_MHz": 0.191, "highest_NQR_line_MHz": 0.145}, "H4": {"Vzz_1e21_V_per_m2": 2.91, "asymmetry": 0.06, "isotope": "2H", "quadrupole_coupling_size_MHz": 0.201, "highest_NQR_line_MHz": 0.154}, "H5": {"Vzz_1e21_V_per_m2": 2.73, "asymmetry": 0.02, "isotope": "2H", "quadrupole_coupling_size_MHz": 0.189, "highest_NQR_line_MHz": 0.142}, "H6": {"Vzz_1e21_V_per_m2": 2.7, "asymmetry": 0.09, "isotope": "2H", "quadrupole_coupling_size_MHz": 0.187, "highest_NQR_line_MHz": 0.144}, "H7": {"Vzz_1e21_V_per_m2": 2.83, "asymmetry": 0.07, "isotope": "2H", "quadrupole_coupling_size_MHz": 0.196, "highest_NQR_line_MHz": 0.15}, "H8": {"Vzz_1e21_V_per_m2": 2.71, "asymmetry": 0.04, "isotope": "2H", "quadrupole_coupling_size_MHz": 0.187, "highest_NQR_line_MHz": 0.142}, "H9": {"Vzz_1e21_V_per_m2": 2.69, "asymmetry": 0.02, "isotope": "2H", "quadrupole_coupling_size_MHz": 0.186, "highest_NQR_line_MHz": 0.14}, "H10": {"Vzz_1e21_V_per_m2": 2.84, "asymmetry": 0.07, "isotope": "2H", "quadrupole_coupling_size_MHz": 0.196, "highest_NQR_line_MHz": 0.151}, "H11": {"Vzz_1e21_V_per_m2": 2.62, "asymmetry": 0.08, "isotope": "2H", "quadrupole_coupling_size_MHz": 0.181, "highest_NQR_line_MHz": 0.139}, "H12": {"Vzz_1e21_V_per_m2": 2.82, "asymmetry": 0.1, "isotope": "2H", "quadrupole_coupling_size_MHz": 0.195, "highest_NQR_line_MHz": 0.151}, "H13": {"Vzz_1e21_V_per_m2": 2.86, "asymmetry": 0.07, "isotope": "2H", "quadrupole_coupling_size_MHz": 0.197, "highest_NQR_line_MHz": 0.151}, "H14": {"Vzz_1e21_V_per_m2": 3.62, "asymmetry": 0.15, "isotope": "2H", "quadrupole_coupling_size_MHz": 0.25, "highest_NQR_line_MHz": 0.197}, "O1": {"Vzz_1e21_V_per_m2": 16.4, "asymmetry": 0.72, "isotope": "17O", "quadrupole_coupling_size_MHz": 10.1, "highest_NQR_line_MHz": 2.81}, "O2": {"Vzz_1e21_V_per_m2": -17.1, "asymmetry": 0.96, "isotope": "17O", "quadrupole_coupling_size_MHz": 10.6, "highest_NQR_line_MHz": 2.82}, "Br": {"Vzz_1e21_V_per_m2": 73.0, "asymmetry": 0.08, "Vzz_axis": "towards a neighbouring C", "isotope": "79Br", "quadrupole_coupling_size_MHz": 545, "highest_NQR_line_MHz": 273}, "F1": {"Vzz_1e21_V_per_m2": 27.0, "asymmetry": 0.04}, "F2": {"Vzz_1e21_V_per_m2": 27.2, "asymmetry": 0.03}, "F3": {"Vzz_1e21_V_per_m2": 27.1, "asymmetry": 0.03}}}, "structure": {"cell": {"a": 7.963, "b": 8.962, "c": 10.384, "alpha": 95.22, "beta": 111.57, "gamma": 104.5}, "sites": [["C", "2i", 0.0023, 0.0849, 0.293], ["C", "2i", 0.0258, 0.3776, 0.8394], ["C", "2i", 0.0257, 0.5277, 0.2588], ["C", "2i", 0.0962, 0.5409, 0.681], ["C", "2i", 0.107, 0.6971, 0.0966], ["C", "2i", 0.107, 0.0393, 0.2067], ["C", "2i", 0.1412, 0.1571, 0.4438], ["C", "2i", 0.2031, 0.3542, 0.8767], ["C", "2i", 0.2308, 0.9464, 0.2839], ["C", "2i", 0.2711, 0.5146, 0.7201], ["C", "2i", 0.2751, 0.9506, 0.4218], ["C", "2i", 0.2833, 0.8297, 0.2031], ["C", "2i", 0.3273, 0.4222, 0.8177], ["C", "2i", 0.3896, 0.9126, 0.1189], ["H", "2i", 0.005, 0.9685, 0.1035], ["H", "2i", 0.0318, 0.7443, 0.0069], ["H", "2i", 0.0709, 0.8319, 0.7515], ["H", "2i", 0.0558, 0.613, 0.6039], ["H", "2i", 0.1055, 1.019, 0.7082], ["H", "2i", 0.0731, 0.1876, 0.5118], ["H", "2i", 0.1632, 0.5087, 0.2892], ["H", "2i", 0.1602, 0.6105, 0.0565], ["H", "2i", 0.1906, 0.1444, 0.1862], ["H", "2i", 0.247, 0.2822, 0.9537], ["H", "2i", 0.2512, 0.2628, 0.4493], ["H", "2i", 0.3478, 0.8751, 0.4799], ["H", "2i", 0.4635, 0.4021, 0.846], ["H", "2i", 0.5237, 0.8349, 0.354], ["O", "2i", 0.2352, 0.0472, 0.5081], ["O", "2i", 0.4044, 0.7556, 0.2915], ["Br", "2i", 0.4362, 0.6061, 0.635], ["F", "2i", 0.2887, 0.9867, 0.027], ["F", "2i", 0.4315, 0.8093, 0.0425], ["F", "2i", 0.446, 0.9792, 0.7941]], "relaxed_in": "r²SCAN+rVV10", "starting_structure": "a measured one from the Crystallography Open Database"}, "ground_state": {"method": "r²SCAN+rVV10", "program": "dft", "energy_above_hull_meV_per_atom": 226, "magnetic_order": "none"}, "notes_on_the_results": {"notes": ["By Löwdin's projections, Br's p orbital along the axis of Vzz holds 1.21 electrons, and the two across it 1.94 each on average. These counts move charge from anions to cations, so they compare only between sites with like neighbours, and to about 0.03 electron. In our tests such counts followed large changes of a gradient, but not always those of about 10%.", "Where the asymmetry is near 1, Vzz's sign and axis say little.", "The remaining notes are on the crystal's structure and ground state.", "Its volume ends 9% smaller and its cell's b ends 6% shorter than in the measured structure from which it began. The calculation leaves out thermal and zero-point expansion."]}, "run_times": {"this_property": ["r²SCAN+rVV10 single point with electric field gradients (68 atoms, 72 k-points): 70 s on 16 vCPUs (Intel Xeon).", "r²SCAN+rVV10 single point (68 atoms, 72 k-points): 41 s on 16 vCPUs (AMD EPYC).", "Together these used 30 vCPU-minutes."]}}